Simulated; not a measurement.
{"formula": "Ti3Ru2", "space_group": "P4/mmm", "property": "electric field gradients and quadrupole couplings", "method": {"name": "r²SCAN", "program": "dft", "known_error": "In our tests on 74 crystals, 83 quadrupole couplings of various elements lay typically 10% from the measured ones, and within 25% four times in five, though small ones can be far off."}, "notes": ["The gradients are for atoms at rest. Vzz is the tensor's principal value of largest size. A coupling is the size of eQVzz/h, for the isotope's tabulated quadrupole moment Q (Stone, IAEA, INDC(NDS)-0833, 2021). A site's number counts its element's sites in the structure's order."], "caution": "Some of these results are doubtful; see the notes after them.", "values": {"sites": {"Ti1": {"Vzz_1e21_V_per_m2": -0.05, "asymmetry": 0.0, "Vzz_axis": "along c", "isotope": "49Ti", "quadrupole_coupling_size_MHz": 0.292, "highest_NQR_line_MHz": 0.063}, "Ti2": {"Vzz_1e21_V_per_m2": 1.42, "asymmetry": 0.0, "Vzz_axis": "along c", "isotope": "49Ti", "quadrupole_coupling_size_MHz": 8.47, "highest_NQR_line_MHz": 1.82}, "Ti3": {"Vzz_1e21_V_per_m2": -0.2, "asymmetry": 0.0, "Vzz_axis": "along c", "isotope": "49Ti", "quadrupole_coupling_size_MHz": 1.2, "highest_NQR_line_MHz": 0.257}, "Ti4": {"Vzz_1e21_V_per_m2": 0.39, "asymmetry": 0.0, "Vzz_axis": "along c", "isotope": "49Ti", "quadrupole_coupling_size_MHz": 2.34, "highest_NQR_line_MHz": 0.501}, "Ru1": {"Vzz_1e21_V_per_m2": 0.03}, "Ru2": {"Vzz_1e21_V_per_m2": -0.3, "asymmetry": 0.0, "isotope": "101Ru", "quadrupole_coupling_size_MHz": 3.32, "highest_NQR_line_MHz": 0.997}}}, "structure": {"cell": {"a": 3.066, "c": 15.89}, "sites": [["Ti", "1a", 0, 0, 0], ["Ti", "1d", 0.5, 0.5, 0.5], ["Ti", "2g", 0, 0, 0.1932], ["Ti", "2g", 0, 0, 0.3845], ["Ru", "2h", 0.5, 0.5, 0.0964], ["Ru", "2h", 0.5, 0.5, 0.2901]], "relaxed_in": "r²SCAN", "starting_structure": "a calculated one from the Alexandria database"}, "ground_state": {"method": "r²SCAN", "program": "dft", "energy_above_hull_meV_per_atom": 25, "magnetic_order": "none"}, "notes_on_the_results": {"notes": ["At Ti1, a coarser mesh of k-points changes the gradient by 24%.", "At Ti3, a coarser mesh of k-points changes the gradient by 5%.", "At Ru1 and Ru2, a coarser mesh of k-points may change the gradient by up to a quarter, or by 0.04 × 10²¹ V/m² where it is small.", "At Ru1 the asymmetry comes out as 0.00, and 101Ru's coupling and highest NQR line as 0.373 and 0.112 MHz. Only Vzz is given as a value, and it shows only that the gradient is near zero, since in a metal so small a one may be mostly the k-mesh's noise.", "The remaining notes are on the crystal's structure and ground state.", "The crystal lies 25 meV per atom above another structure of this formula, one from our own calculations in space group I4/mmm."]}, "run_times": {"this_property": ["r²SCAN single point with electric field gradients, 2 runs (10 atoms): 13 s (2,646 k-points) and 13 s (1,350 k-points) on 16 vCPUs (AMD EPYC)."]}}